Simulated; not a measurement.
{"material": "amorphous Al₃₅Hf₃₃Ti₃₂ oxide", "family": "amorphous high-κ oxides", "design": {"base": "Al", "second": "Ti", "second_percent": 32, "third": "Hf", "third_percent": 33, "fourth": null, "fourth_percent": 0, "nitrogen": 0}, "nominal_atomic_percent": {"Al": 12.39, "Hf": 11.68, "O": 64.6, "Ti": 11.33}, "method": "The learned potential PET-MAD-S 1.6 cooled 6 melts of about 97 atoms (starting temperature 4000 to 4300 K) at 88 to 94 K/ps, with its pressure corrected to DFT's, to 45% of their starting temperature, and then to 300 K in a few ps. r²SCAN+rVV10 then relaxed each glass's atoms and volume at 0 K. Springs kept the hot anions from pairing. So fast a quench leaves more disorder than a real glass has, and the composition may really crystallise or unmix. VASP then calculated the cells in r²SCAN+rVV10 at one k-point, without spin. A cell counts as relaxed if no force is over 0.15 eV/Å. A learned potential proposes how the ions follow a strain or a field, and directions in which it slides are pinned. That can leave one cell's modulus a fifth too high. The moduli are Voigt's averages, an upper bound. Neighbours are counted within 1.32 times the cation's usual distance to its three nearest anions, and their means are over the cations. The mean bond length averages each kind of bond's median. The formation energy is from the elements' crystals and molecules, whose runs had their own cutoff and k-meshes, with no correction. The electrons' responses are plain r²SCAN's. The spectrum is of independent electrons on a finer mesh, with the empty bands raised by HSE06's shift. Tauc's line is fitted where α is 30,000 to 200,000 per cm, and no gap is given where it ends well below the cells' lowest transitions. The index is at 633 nm, from ε∞ in a finite field, with that spectrum's dispersion.", "check_against_measurements": {"summary": "Against measurements on dense films and bulk glasses of oxides and oxynitrides, this method's mean error, and its root-mean-square error in a change, were: density 1% low and 5% (45 cases); Young's modulus 18% low and 21% (29 cases); index 1% high and 3% (34 cases); dielectric constant κ 3% low and 37% (76 cases); Tauc gap 13% low and 23% (31 cases, and 1 with no value). Over amorphous materials of all sorts, they were 1% high and 2% for 50 bond lengths, and 1% high and 13% for 53 coordination numbers. No formation energy or thermal conductivity was compared.", "properties": {"density": {"bar": "met", "least_change_taken_as_resolved": "12%"}, "Young's modulus": {"bar": "missed, with an error in a change of 21% (23% among films), against a bar of 11% and 64% for predicting no change", "least_change_taken_as_resolved": "26%"}, "refractive index": {"bar": "missed, with an error in a change of 4.1% among films, against a bar of 3.5% and 19% for predicting no change", "least_change_taken_as_resolved": "7%"}, "dielectric constant κ": {"bar": "missed, with an error in a change of 37% (45% among films), against a bar of 15% and 90% for predicting no change", "least_change_taken_as_resolved": "57%"}, "Tauc gap": {"bar": "missed, with an error in a change of 23%, against a bar of 9% and 39% for predicting no change", "least_change_taken_as_resolved": "26%"}, "mean bond length": {"bar": "missed, with an error in a change of 2.7% among films, against a bar of 2% and 22% for predicting no change", "least_change_taken_as_resolved": "4%"}, "mean coordination number": {"bar": "missed, with an error in a change of 13% (15% among films), against a bar of 10% and 69% for predicting no change", "least_change_taken_as_resolved": "17%"}}}, "density_g_per_cm3": {"mean": 5.722, "standard_error": 0.072, "cells": 6}, "youngs_modulus_gpa": {"mean": 146.081, "standard_error": 5.593, "cells": 6}, "refractive_index": {"mean": 2.06, "standard_error": 0.015, "cells": 4}, "static_dielectric_constant": {"mean": 17.549, "standard_error": 0.507, "cells": 4}, "tauc_gap_ev": {"mean": 4.236, "standard_error": 0.068, "cells": 4}, "mean_coordination": {"mean": 5.549, "standard_error": 0.034, "cells": 6}, "mean_bond_length_angstrom": {"mean": 1.969, "standard_error": 0.002, "cells": 6}, "formation_energy_ev_per_atom": {"mean": -3.415, "standard_error": 0.004, "cells": 6}, "reuss_lower_bound_on_youngs_modulus_gpa": 138.705, "neighbours": {"Al": {"O": {"number": 4.694, "median_distance_angstrom": 1.817}}, "Hf": {"O": {"number": 6.515, "median_distance_angstrom": 2.114}}, "O": {"Al": {"number": 0.899, "median_distance_angstrom": 1.817}, "Hf": {"number": 1.178, "median_distance_angstrom": 2.114}, "Ti": {"number": 0.963, "median_distance_angstrom": 1.935}}, "Ti": {"O": {"number": 5.485, "median_distance_angstrom": 1.935}}}, "spectrum": {"note": "Near and below the gap it includes the defect states that so fast a quench leaves.", "photon_energy_ev": [3.2, 3.7, 4.2, 4.7, 5.2, 5.7, 6.2, 6.7, 7.2], "epsilon_2": [0.0, 0.005, 0.057, 0.372, 1.286, 2.377, 2.917, 3.055, 3.379]}, "notes_on_the_results": {"remarks": ["HSE06's highest filled and lowest empty levels at Γ, which may be a defect's, lie 3.73, 4.14, 4.14, 4.23 eV apart in the cells. It puts the six levels on each side of the gap 1.24 eV further apart, on average, than r²SCAN does.", "Tauc's line is fitted to the cells' mean r²SCAN spectrum of independent electrons, raised by that much, where α is 30,000 to 200,000 cm⁻¹. α first reaches 10,000 cm⁻¹ at 4.30 eV and 100,000 cm⁻¹ at 5.10 eV.", "The cells' own indices are 2.102, 2.038, 2.047, 2.050, and those cells' mean density is 5.734 g/cm³."]}, "run_times": ["melt and quench on the learned potential PET-MAD-S 1.6 (with VASP's single points, to correct its pressure), 6 runs (96 to 99 atoms): 4,574 to 11,087 s each on 4 vCPUs (AMD EPYC, Intel Xeon).", "r²SCAN+rVV10 relaxation in VASP, 6 runs (96 to 99 atoms): 399 to 2,365 s each on 16 vCPUs (AMD EPYC, Intel Xeon).", "r²SCAN response to a field in VASP, 4 runs (96 to 99 atoms): 947 to 1,832 s each on 16 vCPUs (AMD EPYC).", "r²SCAN+rVV10 force constants in VASP, 4 runs (96 to 99 atoms): 583 to 1,343 s each on 16 vCPUs (AMD EPYC, Intel Xeon).", "r²SCAN+rVV10 elastic constants in VASP, 6 runs (96 to 99 atoms): 980 to 4,953 s each on 16 vCPUs (AMD EPYC, Intel Xeon).", "HSE06 levels in VASP, 4 runs (96 to 99 atoms): 232 to 322 s each on 16 vCPUs (AMD EPYC, Intel Xeon).", "r²SCAN optical spectrum in VASP, 4 runs (96 to 99 atoms): 665 to 987 s each on 16 vCPUs (AMD EPYC, Intel Xeon)."]}